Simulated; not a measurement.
{"property": "core-level binding energies and their shifts (XPS)", "surface": "bare GaN(10-10)", "species": "iPrOH (isopropanol), adsorbed whole. Its O is bonded to 1 Ga of the surface. It donates 1 hydrogen bond.", "structure_from": "r²SCAN+rVV10 in our DFT code relaxed it, after a search with a learned potential. It's the lowest structure found in which the adsorbate stays whole, but the search also met a lower product of a reaction. In that functional it lies at -1.82 eV from the clean slab and the free adsorbate.", "series": ["Core levels after adsorption of water and the alcohols, ROH, on bare GaN(10-10), changing the group R", "Core levels after adsorption of iPrOH on the bare nonpolar faces of hexagonal semiconductors, changing the compound"], "slab": "The slab was cut from the bulk crystal, with 4 bilayers and a bare, relaxed back. The lowest 2 are held. Here its cell has 48 Ga, 48 N, 3 C, O and 8 H in all, on 0.99 nm², which makes 1.01 of the added species per nm².", "definition": "A binding energy is the energy that takes one electron out of that atom's core shell, with the other electrons relaxed and the nuclei held, as in the main line of an X-ray photoelectron spectrum (XPS). It counts from the clean face's vacuum level, with the substrate's own lines held where they are on the clean face, as spectra are aligned in practice. A measured spectrum counts from the sample's Fermi level, and so lies several eV lower, so it's the distances between the lines here, the substrate's included, that compare with one. A shift is this line less the other, so that a positive one is a higher binding energy. Its initial-state part is the change in the depth of the shell's Kohn–Sham level without a hole, and its final-state part is the rest, which is negative where the hole is better screened. Satellites, multiplets and vibrations are left out.", "method": "Plane-wave PAW DFT in VASP 6.6.1, in r²SCAN, HSE06 and PBEsol, all on that one structure, with a cutoff of 450 eV, real-space projectors, Gaussian smearing of 0.05 eV, the Γ point, and the Coulomb kernel cut off across the vacuum. The PAW files are Ga_d, N_GW, C, O and H. Each energy is the difference of two self-consistent total energies, with and without the hole (ΔSCF). The hole is spherical and has no spin, and the rest of the core is frozen. The runs have no spin. The electron leaves the slab. Our own classical correction turns the thin slab, with a hole in every cell, into a thick solid with one hole. It treats the hole as a charge in a layered dielectric (after Komsa and Pasquarello, Phys. Rev. Lett. 110, 095505, 2013), whose permittivity is the slab's own answer to a field in r²SCAN. With a hole the bands' fillings are held, with few or no empty bands, so VASP's warnings of too few bands and of their order are expected. The energy is minimised until a step gains under 3 meV, or for at most 16 steps (twice, if those still gain over 30), in PBEsol from the ground state's orbitals, and then in each other functional from the last one's. That aims at the state which grows out of the ground state, though where the hole pulls an empty level down, electrons can drift into it. Charges are Bader's, from critic2, and count the hole's own. They're only a rough guide to a shift, since a hole makes its atom's basin swell, and the border between two atoms of one element moves easily. So a species' gain of Bader electrons overstates what the hole draws from the slab, most of all where its atom is bonded to the surface. A bond here is a distance within about 0.4 Å of the sum of two covalent radii.", "scale": "The calculation gives only differences, so each functional is made to match one measured line of each element, which no shift depends on: O 1s at 539.9 eV in H2O gas (as given by Ozaki et al., 2016); C 1s at 290.84 eV in CH4 gas (as given by Wang and Chong, 2025); Ga 2p3/2 at 1116.4 eV from the Fermi level in gallium (as given by the X-Ray Data Booklet), with HSE06 made to match r²SCAN on GaMe3 gas instead; N 1s at 405.52 eV in NH3 gas (as given by Jana and Herbert, 2023). ", "known_errors": "Our lab check was on OH, water and small molecules on oxides, half of them on TiO₂. r²SCAN missed 14 measured shifts between two lines of one element in one sample by 0.30 eV on average, or 11% of their mean size (HSE06 by 0.31 eV and PBEsol by 0.29 eV), and by 1.1 at most, and had the right sign in 14 of the 14 of 0.2 eV or more. It missed 4 distances between lines of unlike elements by 0.34 eV on average, or 0.16% (HSE06 by 0.26 eV and PBEsol by 0.53 eV), and by 0.5 at most. That met our own marks. It had no case like this one, with such a species on this sort of substrate, so these values' errors may be larger. The scale of Ga is set in a metallic crystal, and carries over to other materials less well. On such scales r²SCAN's binding energies of gases were off from measurements by -0.1 to +0.1 eV for Sn, -1.2 to -0.3 eV for Ti, -1.1 to -0.3 eV for Cr, +0.3 to +0.4 eV for Fe and +0.2 to +0.9 eV for Co (at most 0.3%), and no other element was tested. A distance between such a line and another element's has that error too, and shifts between like compounds should be surer. On the molecules by which we chose the PAW files, r²SCAN's shifts differed on average from those of all-electron PySCF, whose whole core relaxes, by 0.03 eV for O (2%; 8 molecules; 0.05 eV in the final-state part alone), 0.05 eV for C (1%; 10 molecules; 0.03 eV in the final-state part alone), 0.04 eV for Ga (2%; 4 molecules; 0.29 eV in the final-state part alone) and 0.04 eV for N (1%; 8 molecules; 0.02 eV in the final-state part alone). In tests on a few insulators and semiconductors, a line moved by 0.03 eV on average and 0.16 at most with the holes twice as far apart, at the same coverage (21 holes, in PBEsol); by 0.03 eV on average and 0.10 at most with a thicker slab (9 holes, in PBEsol); by 0.01 eV on average and 0.08 at most with a finer k-mesh (15 holes, in PBEsol); by 0.03 eV on average and 0.13 at most with a cutoff of 600 eV and exact projectors (9 holes, in r²SCAN). Between our thin slabs of one compound, the distance of the substrate's own lines from each other varies by up to about 0.4 eV (0.7 in SrTiO₃). No shift of a surface species from a free molecule was checked against measurements, and such a one also has the error of the face's vacuum level. The lines are for this coverage, and include the field of the species in the other cells. In three PBEsol tests outside metals, a quarter of the coverage moved a line by 0.14 to 0.37 eV, or 14 to 27% of the species' change to the vacuum level. A line also depends on its structure: bonds 0.02 Å shorter moved one molecule's Hf 4f by 0.22 eV.", "substrate": {"about": "Its own lines are of a hole on one atom near the clean slab's middle, which is only 5 Å under its outermost atoms, moved by their initial-state shifts to the mean of that element's atoms there.", "binding_energy_eV": {"Ga 2p3/2": {"r²SCAN": 1121.56, "HSE06": 1121.52, "PBEsol": 1121.49}, "N 1s": {"r²SCAN": 401.79, "HSE06": 401.79, "PBEsol": 402.08}}, "electronic_permittivity_in_the_slab's_middle_in_r²SCAN": 6.0, "change_of_the_vacuum_level_from_the_clean_face's_in_r²SCAN_eV": -0.63}, "lines": [{"line": "O 1s", "atom": "O1", "which_is": "O in iPrOH, bonded to H and C, and to Ga of the surface", "atoms_like_it_with_itself": 1, "bond_lengths_ang": {"H": [1.08], "C": [1.46], "surface Ga": [1.99]}, "hydrogen_bonds": ["donated to N, 1.53 Å from the H"], "height_over_the_clean_face's_outermost_heavy_atom_ang": 1.5, "binding_energy_eV": {"r²SCAN": 537.49, "HSE06": 537.45, "PBEsol": 537.56}, "shifts": [{"from": "free iPrOH's O bonded to H and C", "eV": {"r²SCAN": -1.0, "HSE06": -1.04, "PBEsol": -1.0}, "initial-state_part_in_r²SCAN_eV": 1.56, "final-state_part_in_r²SCAN_eV": -2.56}], "in_r²SCAN": {"bader_charge_without_and_with_the_hole_e": [-1.22, -0.74], "species'_gain_of_bader_electrons_with_the_hole": 0.27, "correction_for_the_hole's_images_already_included_eV": 3.47}}, {"line": "C 1s", "atom": "C2", "which_is": "C in iPrOH, bonded to H, O and 2 C", "atoms_like_it_with_itself": 1, "bond_lengths_ang": {"H": [1.1], "O": [1.46], "C": [1.51, 1.51]}, "height_over_the_clean_face's_outermost_heavy_atom_ang": 2.5, "binding_energy_eV": {"r²SCAN": 291.75, "HSE06": 291.81, "PBEsol": 291.73}, "shifts": [{"from": "free iPrOH's C bonded to H, O and 2 C", "eV": {"r²SCAN": -0.5, "HSE06": -0.49, "PBEsol": -0.58}, "initial-state_part_in_r²SCAN_eV": 1.09, "final-state_part_in_r²SCAN_eV": -1.59}], "in_r²SCAN": {"bader_charge_without_and_with_the_hole_e": [0.48, -0.59], "species'_gain_of_bader_electrons_with_the_hole": 0.17, "correction_for_the_hole's_images_already_included_eV": 3.69}}, {"line": "C 1s", "atom": "C3", "which_is": "C in iPrOH, bonded to 3 H and C", "atoms_like_it_with_itself": 2, "bond_lengths_ang": {"H": [1.09, 1.09, 1.09], "C": [1.51]}, "height_over_the_clean_face's_outermost_heavy_atom_ang": 3.1, "binding_energy_eV": {"r²SCAN": 290.0, "HSE06": 290.0, "PBEsol": 289.96}, "shifts": [{"from": "free iPrOH's C bonded to 3 H and C (the mean of 2 such atoms, at 290.64 eV in r²SCAN, which lie from 290.56 to 290.73)", "eV": {"r²SCAN": -0.65, "HSE06": -0.65, "PBEsol": -0.71}, "initial-state_part_in_r²SCAN_eV": 0.68, "final-state_part_in_r²SCAN_eV": -1.33}], "in_r²SCAN": {"bader_charge_without_and_with_the_hole_e": [-0.02, -1.12], "species'_gain_of_bader_electrons_with_the_hole": 0.12, "range_of_the_like_atoms'_initial-state_shifts_from_this_one_eV": [0.0, 0.13], "correction_for_the_hole's_images_already_included_eV": 3.82}}, {"line": "Ga 2p3/2", "atom": "Ga4", "which_is": "surface Ga bonded to 3 N, and to O of the species", "atoms_like_it_with_itself": 1, "bond_lengths_ang": {"N": [1.85, 1.94, 1.95], "species O": [1.99]}, "height_over_the_clean_face's_outermost_heavy_atom_ang": 0.0, "binding_energy_eV": {"r²SCAN": 1121.88, "HSE06": 1121.88, "PBEsol": 1121.79}, "shifts": [{"from": "the substrate's own line", "eV": {"r²SCAN": 0.32, "HSE06": 0.36, "PBEsol": 0.3}, "initial-state_part_in_r²SCAN_eV": 0.08, "final-state_part_in_r²SCAN_eV": 0.24}], "in_r²SCAN": {"bader_charge_without_and_with_the_hole_e": [1.65, 1.98], "correction_for_the_hole's_images_already_included_eV": 3.17}}], "agreement_of_the_functionals": {"shifts_whose_sign_they_agree_on": 4, "shifts_whose_sign_they_disagree_on": 0, "their_mean_span": "0.06 eV, or 10% of the shifts' mean size"}, "clean_face's_top_atoms'_binding_energies_in_r²SCAN_eV": ["Ga bonded to 3 N, 0.3 Å deep: 1122.21", "Ga bonded to 4 N, 0.8 Å deep: 1121.22"], "structure": {"about": "In Å, with z along the outward normal. The atoms with lines are numbered, and the rest of the species and the slab's nearest atoms follow.", "cell_ang": [[10.845, 0.0, 0.0], [-4.937, 9.095, 0.0], [0.0, 0.0, 24.0]], "atoms": ["O1 0.00 0.00 0.00", "C2 0.96 0.58 0.93", "C3 0.32 1.79 1.57", "Ga4 -0.57 1.04 -1.59", "C 1.37 -0.49 1.91", "H 0.50 -0.83 2.48", "H 1.81 -1.34 1.40", "H 2.11 -0.09 2.61", "H 1.85 0.88 0.34", "H 0.02 2.53 0.82", "H -0.56 1.49 2.13", "H 1.03 2.27 2.24", "H 0.44 -0.86 -0.46", "N 0.98 -1.83 -1.52", "N -1.45 2.66 -1.51", "N -1.62 -0.36 -2.45", "N 1.17 1.16 -2.46", "Ga -0.72 -2.07 -2.39", "Ga 2.11 -0.53 -2.40", "Ga 2.17 2.62 -1.82", "N 3.79 -0.35 -1.54", "Ga -0.38 3.96 -2.33", "Ga -3.13 2.47 -2.33", "Ga 0.84 1.74 -4.31", "Ga -1.93 0.24 -4.31", "N 1.32 4.20 -1.54", "Ga -3.39 -0.40 -1.81", "Ga 1.85 -3.43 -1.79", "N -1.79 -3.38 -1.55"]}, "run_times": ["the ground state of a slab in VASP, in PBEsol and then r²SCAN and then HSE06, with its answer to a field (108 atoms): 2,096 s on 16 vCPUs (AMD EPYC).", "a core hole of a slab in VASP, in PBEsol and then r²SCAN and then HSE06, 4 runs (108 atoms): 988 to 1,337 s each on 16 vCPUs (AMD EPYC)."]}